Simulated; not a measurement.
{"formula": "LiGdF4", "space_group": "I4_1/a", "property": "the elastic constants, and the bulk, shear and Young's moduli, in a hybrid", "method": {"name": "small strains in a hybrid, starting from the crystal as relaxed in r²SCANh", "program": "dft", "run_in": "r²SCANh", "as_run": ["The DFT code strained the relaxed crystal in r²SCANh. Its stresses aren't corrected for its coarse k-mesh, since r²SCAN may not hold this insulator's state."], "in_general": "The crystal is strained slightly along each independent direction, in the hybrid that relaxed it and its own magnetic order. Each cell's atoms are relaxed on a coarse k-mesh, and r²SCAN's change of stress on a fine one corrects for that, except in a magnetic or correlated insulator, or where a strain nearly closes r²SCAN's gap. The moduli are Hill's means at 0 K. The DFT code relaxes the crystal and each strained cell's atoms, and gives the stresses. Our own scripts combine them and fit the constants."}, "notes": ["The DFT code strained the relaxed crystal in r²SCANh. Its stresses aren't corrected for its coarse k-mesh, since r²SCAN may not hold this insulator's state."], "values": {"bulk_modulus_in_GPa": 85, "shear_modulus_in_GPa": 32, "Young's_modulus_in_GPa": 86}, "structure": {"origin_choice": 2, "cell": {"a": 5.2, "c": 10.951}, "sites": [["Li", "4a", 0, 0.25, 0.125], ["Gd", "4b", 0, 0.25, 0.625], ["F", "16f", 0.1597, 0.0287, 0.7947]], "relaxed_in": "r²SCANh", "starting_structure": "a calculated one, made by putting other elements into a structure from the Materials Project or the Crystallography Open Database and relaxing it with the learned potential PET-OMat"}, "notes_on_the_results": {"notes": ["Elastic constants in GPa (atoms relaxed under strains of about 1%, x along a and y in the plane of a and b): C₁₁ = 119, C₁₂ = 57.6, C₁₃ = 65.2, C₃₃ = 164, C₄₄ = 39.3, C₆₆ = 25.5, C₁₆ = 12.7.", "A polycrystal, by Hill's mean: bulk modulus 85.0 GPa, shear modulus 32.5 GPa, Young's modulus 86.4 GPa, Poisson's ratio 0.33."]}, "run_times": {"this_calculation": ["r²SCANh relaxation in a fixed cell for the elastic constants, 5 runs (12 atoms, 3×3×3 k-mesh, spin-polarised): from 21 s (3 steps) to 49 s (4 steps) on 16 vCPUs, summing to 2.5 min."]}}